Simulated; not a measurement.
{"formula": "SrAl3(BO3)4", "space_group": "R32", "property": "dielectric response", "method": {"name": "PBEsol perturbation theory, at 0 K", "program": "dft", "known_error": "In our tests of PBEsol on magnetic insulators, nearly all with a U, the electronic permittivity was typically 17% above the measured one (17 crystals, whose mean errors ran from 5 to 40%), and the static one typically 15% off, mostly too high, and at worst by about 43% (19, many measured at room temperature)."}, "notes": ["The remaining notes are on the crystal's structure and ground state.", "By the formula's charges, its anions' p bands have holes, which r²SCAN tends to spread too far. A real crystal would probably trap those, on single anions or between two, and so have a wider gap.", "r²SCAN can choose the wrong magnetic order, or give one to a crystal that really has none."], "caution": "The crystal's structure or ground state is in some doubt; see the notes after the results.", "structure": {"cell": {"a": 9.328, "c": 7.45}, "sites": [["Sr", "3a", 0, 0, 0], ["Al", "9d", 0.5585, 0, 0], ["B", "3b", 0, 0, 0.5], ["B", "9e", 0.4394, 0, 0.5], ["O", "9e", 0.589, 0, 0.5], ["O", "9e", 0.8519, 0, 0.5], ["O", "18f", 0.0361, 0.2256, 0.1982]], "relaxed_in": "r²SCAN", "starting_structure": "a calculated one from the Alexandria database"}, "values": {"static_permittivity": null, "electronic_permittivity": null, "ionic_permittivity": null, "refractive_index": null, "principal_refractive_indices": null, "birefringence": null, "reflectance_below_the_gap": null, "electronic_polarisability_Å3_per_formula_unit": null, "static_permittivity_tensor": null, "electronic_permittivity_tensor": null, "born_charges_e": null, "infrared_active_frequencies_cm-1": null, "permittivity_that_each_adds": null, "other_optical_frequencies_cm-1": null, "highest_polar_longitudinal_frequency_cm-1": null}, "ground_state": {"method": "r²SCAN", "program": "dft", "energy_above_hull_meV_per_atom": 64, "magnetic_order": "ferromagnetic", "kind_of_order_is_decided_in_this_method": false}, "notes_on_the_results": {"notes": ["No permittivity is given. In r²SCAN the gap is under 0.3 eV, so the crystal was relaxed again in PBEsol. These results are for that crystal, and the structure that is given is the one from which it began. The new cell is 0.1% larger. In PBEsol the crystal has no gap, so it screens a steady field completely.", "The remaining notes are on the crystal's structure and ground state.", "The magnetic order is undecided, since a rougher run with opposed spins, which are slight within the atomic spheres, ended near or below parallel spins and wasn't followed up."]}, "run_times": {"this_property": ["PBEsol single point (20 atoms, 4×4×4 k-mesh, spin-polarised): 12 s on 4 vCPUs (Intel Xeon).", "PBEsol single point (20 atoms, 540 k-points, spin-polarised): 29 s on 16 vCPUs (Intel Xeon).", "PBEsol relaxation (20 atoms, 208 k-points, spin-polarised, 5 steps): 15 s on 16 vCPUs (Intel Xeon).", "PBEsol single point with band energies, 3 runs (20 atoms, 540 k-points, spin-polarised): from 24 s (bands at 24 k-points) to 41 s (bands at 167 k-points) on 16 vCPUs (Intel Xeon), summing to 1.7 min.", "Together these used 40 vCPU-minutes."]}}